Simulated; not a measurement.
{"formula": "Ti2CoIr2CuIn2", "space_group": "P-4m2", "property": "orbital make-up of the electronic states", "method": {"name": "r²SCAN, with Löwdin's projections of the states", "program": "our DFT code", "known_error": "In our tests on 61 crystals, our DFT code and VASP agreed within 0.05 eV on a centre and 1 point on a share nine times in ten, but another choice of orbitals often changes a share by 10 to 60% of itself, and typically moves a centre by 0.1 eV, or by 0.3 for an early metal's d and 0.7 for a metal's p."}, "notes": ["Our DFT code projects the states on free atoms' orbitals, made orthogonal by Löwdin's method, and our own script averages over energy, so counts and shares are approximate.", "A shell's centre is the mean energy of the middle 80% of its filled states, over all its element's atoms, and its marks are the means around their 10% and 90% points. Its count includes its share of the bonds, so a formally empty shell has one too.", "Energies are from the Fermi level, and states are counted down to −12 eV, or −17 for Ti 3d, In 5s and In 5p. A shell may have gaps between its marks, so its centre is a mean and needn't be a level. Weight in a distant band can pull a mark far out, and the centre too.", "Densities of states are of both spins, and are converged to about 5%, except beside narrow peaks and in dips. Those at the Fermi level are averaged over about 0.1 eV, so beside a steep edge they take in its tail.", "The rest of the states lies in shells that aren't named, such as most elements' outer s, or in no orbital, as between the atoms. Most metals' empty p shells aren't projected on, so their neighbours' counts and shares take in part of that weight.", "These states are calculated without spin–orbit coupling, which would split In 5p and Ir 5d.", "The remaining notes are on the crystal's structure and ground state.", "r²SCAN puts the magnetic metals Cr, Fe and Co too low in energy beside many of their compounds, so one that has been made can seem unstable, most of all where that element is among its competing phases.", "r²SCAN can give a metal moments that are too large, or that the real one lacks, and can choose the wrong order."], "values": {"filled_shells": {"Ti 3d": {"electrons_per_atom": 2.8, "centre_eV": -2.32, "lower_mark_eV": -5.0, "upper_mark_eV": -0.4}, "Co 3d": {"electrons_per_atom": 7.8, "centre_eV": -2.33, "lower_mark_eV": -4.0, "upper_mark_eV": -1.1}, "Ir 5d": {"electrons_per_atom": 8.1, "centre_eV": -3.02, "lower_mark_eV": -4.8, "upper_mark_eV": -1.5}, "Cu 3d": {"electrons_per_atom": 9.7, "centre_eV": -3.33, "lower_mark_eV": -4.2, "upper_mark_eV": -2.2}, "In 5s": {"electrons_per_atom": 1.2, "centre_eV": -7.04, "lower_mark_eV": -8.9, "upper_mark_eV": -2.6}, "In 5p": {"electrons_per_atom": 2.6, "centre_eV": -3.72, "lower_mark_eV": -6.3, "upper_mark_eV": -0.8}}, "states_at_the_fermi_level_per_eV_per_atom": 0.55, "mean_states_per_eV_per_atom_in_ranges_from_the_fermi_level": {"−1.5 to 0 eV": 0.68, "−0.3 to 0 eV": 0.54, "0 to 0.3 eV": 0.58, "0 to 1.5 eV": 0.69}, "shares_at_the_fermi_level_percent": {"Ti 3d": 44, "Ir 5d": 18, "In 5p": 14, "Co 3d": 10, "Cu 3d": 5, "In 5s": 1, "the rest": 8}, "states_at_the_fermi_level_per_eV_per_atom_of_its_element": {"Ti 3d": 0.98, "Co 3d": 0.43, "Ir 5d": 0.39, "Cu 3d": 0.23, "In 5s": 0.03, "In 5p": 0.32}}, "structure": {"cell": {"a": 4.416, "c": 6.28}, "sites": [["Ti", "2g", 0, 0.5, 0.2432], ["Co", "1a", 0, 0, 0], ["Ir", "1b", 0.5, 0.5, 0], ["Ir", "1d", 0, 0, 0.5], ["Cu", "1c", 0.5, 0.5, 0.5], ["In", "2g", 0, 0.5, 0.7489]], "relaxed_in": "r²SCAN", "starting_structure": "a calculated one from the Open Quantum Materials Database"}, "ground_state": {"method": "r²SCAN", "program": "our DFT code", "energy_above_hull_meV_per_atom": 54, "magnetic_order": "antiferromagnetic"}, "notes_on_the_results": {"notes": ["Within 1.5 eV of the Fermi level the density of states, per eV and atom and averaged over about 0.1 eV, is highest (1.91) at +1.45 eV. Within 1.5 eV of the Fermi level it is lowest (0.015) at +0.65 eV."]}, "run_times": {"this_property": ["Our DFT code, r²SCAN single point with density of states (16 atoms, 6×6×6 k-mesh, 11×11×11 k-mesh for the density of states, spin-polarised): 1.8 min on 16 vCPUs (Intel Xeon)."]}}